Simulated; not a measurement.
{"title": "A matched pair for the selective deposition of Ru: Ru(C₆H₆)(chd), with aniline as the inhibitor, on TiN(100) and on SiO₂", "precursor": "Ru(C₆H₆)(chd) [(benzene)(1,3-cyclohexadiene)ruthenium]", "inhibitor": "aniline", "co-reactant": "H₂ [hydrogen]", "series": ["Selective deposition: each precursor, after aniline, on two surfaces. The first is bare TiN(100), and the second is amorphous SiO₂ with 4.1 OH per nm²", "Selective deposition: Ru(C₆H₆)(chd) [(benzene)(1,3-cyclohexadiene)ruthenium], after each inhibitor, on two surfaces. The first is bare TiN(100), and the second is amorphous SiO₂ with 4.1 OH per nm²"], "method": "Plane-wave PAW DFT, on periodic slabs. Learned potentials quenched any glass and proposed the poses and paths, and r²SCAN+rVV10 refined the lowest, so it gives the structures, bond lengths and charges. The other functionals' energies are single points on those structures, with hybrids only where the slab has a gap. A lower pose or path may exist, and only a few sorts of first reaction were searched. On a layer those were up to three sorts at what is left of the surface, and one attack on the inhibitor.", "known_errors": "Such calculations failed our test of whether they predict a measured selectivity. A kinetic rule, which we fixed beforehand, turned their energies into a call of growth on one surface, on the other, or with no selectivity. It was right for 22 of 50 published cases (44%), where always saying “no selectivity” is right for 25. Of the 25 selective cases it got 6 and had 3 backwards, and it called 9 of the other 25 selective. Where all the functionals agreed it was right for 19 of 38. On 24 further cases it got 11, as does that same guess. This tests the slabs, the energies and that rule together, and says nothing of any one energy's accuracy. The simpler comparisons of rates that are given here weren't tested themselves, and neither they nor the methods' agreement should be read as a forecast of whether or where a film grows. Each surface is one small, ideal patch, which is taken to stay as it is. A rate is that of the most reactive site that was found, however scarce, so a face with few such sites can seem as reactive as one with many. Steps, grain boundaries, dirt, later reactions, the precursor's decomposition in the gas and the growth of nuclei are left out, so a ratio of first steps' rates isn't a film's selectivity. This method's transition states missed our check against measurements: r²SCAN+rVV10 put 18 of 19, mostly of small molecules on silicon and metals, lower against the gas than experiments do, and was off by 0.38 eV on average (76% of their mean size, or 3.7 decades in a rate at 250 °C), and rev-vdW-DF2 by 0.30 eV (59%). A second check judged r²SCAN+rVV10's mean errors by pass marks that we fixed beforehand. Its measurements are mostly of small molecules, and its desorptions mostly of weakly bound ones, near 200 K. The 55 free-energy barriers to desorption from metals were 22% off, mostly too high, which passes, but is no better than guessing one value for all (rev-vdW-DF2 was 30% off, mostly too low, and misses). Without Au and Ag r²SCAN+rVV10's error is 32%, which would miss. The 31 on bare oxides and graphite were 18% off, which passes (rev-vdW-DF2 was 29% off, and misses). The 20 prefactors of desorption were 1.5 decades off, mostly too high, which only just passes, but is no better than guessing one value for all. The 16 free-energy barriers to a first reaction on metals were 26% off, mostly too low, which misses (rev-vdW-DF2 was 26% off, mostly too low, and misses). The 14 free-energy barriers to a layer's decomposition on metals were 51% off, mostly too high, which misses, and is no better than guessing one value for all (rev-vdW-DF2 was 50% off, and misses). The worst was four times too high, in a perfect layer that left its fragments no free site, and 3 more layers gave no value. The 10 chances that a precursor reacts at a collision were 4.2 decades off, too high in 8, which misses, and is no better than guessing one value for all (rev-vdW-DF2 was 4.0 decades off, too high in 8, and misses). About half of those references are our estimates from the dose that saturates a face, whereas the calculation is for its best site. The 12 chances that H₂ or CH₄ reacts at a collision with a metal were 1.6 decades off, too high in 12, which passes (rev-vdW-DF2 was 1.0 decades off, too high in 10, and passes). The 43 full layers' densities were 27% off, which misses. On metals the outcome was right for 42 of 43 molecules that react on heating, and 18 of 27 that leave whole, which misses. Another 5 of its slowest cases hadn't ended. No rate was checked for a precursor of Mo, Ru or Hf, on a native oxide, or for any precursor on a layer. The SiO₂ slab isn't in its lowest form. The values here count from the slab as it was prepared, unless they say otherwise.", "definitions": "Energies are electronic ones, in eV, with no zero-point term. A binding energy, a top and a reaction energy count from the surface and the molecule apart, and are negative where they lie lower. A reaction's top is its highest saddle, or what stands in for one, and its products may lie higher still. Its barrier is that top above the whole molecule's bound state, as it's given. No barrier was searched between that state and the gas or a path's start, so the desorption barrier is taken as the binding's size. A reaction's values are those of the site where its path was followed, and its product may lie lower at another. A table of the fastest reaction's rates takes each method's own fastest at each temperature. Where an earlier saddle is given, though, it does lie between the gas and the bound state, and the top is the highest after it. But on a layer each reaction's way in from the gas was followed too, and gives the top where it's the harder step. A layer's loss counts from the intact layer, with any co-reactant apart. It's that of one of the better-held molecules, so a weaker one may go sooner, and the last ones later. A method that has no value for it is given r²SCAN+rVV10's in the fates. Those and the uptakes are a freshly dosed layer's, before any co-reactant. A star marks what is bound to the surface, and ·H a molecule or ligand that has taken up a hydrogen.", "rates": {"about": "Rates are by transition-state theory, from each named method's energies on r²SCAN+rVV10's structures, with a value for each temperature. The spread is the range of the methods' logarithms. rev-vdW-DF2 and optB88-vdW are close kin, so their agreement shows little. Gases are ideal, with their translation, rigid rotation, symmetry number and spin. Calculated vibrations are r²SCAN+rVV10's harmonic ones, of the whole molecule and of the surface's light atoms that it engages. A small imaginary one counts as real, and any under 50 cm⁻¹ is raised to that. Estimated vibrations come from a rule of ours, which turns a gas's rigid motions into soft vibrations and is fitted to calculated ones, so their prefactors are only typical ones. On 919 calculated states, most of them outside that fit, it misses the free energy's thermal part by 12% on average (about 13-fold in a rate at 280 °C), and by far more with bulky ligands, so it's shifted to match a like calculated state where there is one. For a bulky precursor that is bonded or reacting on an insulator's layer, that shift instead comes from fits of ours to how tightly its structure is held, made on about 4,000 calculated states. With each face left out in turn, they miss those states' thermal part by 5% on average (about threefold in a rate at 250 °C). They're less sure in the most crowded states, and at a top that is no saddle. On a conductor's layer the same fits are used, and are less sure, since they were made on insulators. They're corrected there by half of their mean miss on the clean face, for that precursor or else for others. Every site is taken to cover 0.2 nm², to match the calculated one, to ignore its neighbours and to trap each molecule that strikes it while it's empty. Desorption follows from that by detailed balance. Where an earlier saddle lies between the gas and the bound molecule, desorption has to cross that too. “At once” marks a constant over kT/h, about 10¹³ s⁻¹, where this theory fails and no spread is given. A reaction's rate is how fast an unreacted site is converted for good, if that were its only reaction. A product can fall back until its by-product leaves, or until a further step uses it up, which is assumed to take a second. Only the time that a site spends unreacted is counted, so a rate can exceed that step's. A layer's group that leaves as a molecule counts as lost only once it's in the gas. An H atom that splits off an arriving molecule on a metal is assumed not to return. The rate includes the wait for a molecule, so it can't exceed the collisions, and methods that all reach that limit may still differ on the barrier. Tunnelling, other conformers and a weakly bound molecule's free gliding are left out, so the spread isn't the whole error. These are single steps on an ideal face, and not rates of growth.", "celsius": [150, 250, 350], "pressures_Pa": {"precursor": 10, "inhibitor": 100, "co-reactant": 100}}, "surfaces": {"TiN(100)": {"is": "bare TiN(100)", "work_function_eV": {"r²SCAN+rVV10": 2.79}}, "SiO₂": {"is": "amorphous SiO₂ with 4.1 OH per nm²", "note": "This is one patch of 1.5 nm² of one glass, whose sites differ from each other and from other patches'. It has strained small rings, and hollows about 5 Å deep.", "slab's_band_edges_from_the_vacuum_eV": {"r²SCAN+rVV10": {"highest_filled": -8.15, "lowest_empty": -1.93}, "HSE06-D3(BJ)": {"highest_filled": -9.09, "lowest_empty": -1.75}}}}, "precursor_on_the_clean_surfaces": {"TiN(100)": {"cell": "1.16 nm², 104 atoms before the gas, 3×3 k-points and 510 eV", "doubts": ["Some of these results are doubtful; see the notes after them."], "whole_molecule": {"held_by": "1 bond between its Ru and the face's N, 1 bond between its H and the face's Ti and 2 bonds between its C and the face's Ti", "shortest_distances_Å": {"its Ru to the face's N": 2.07, "its H to the face's Ti": 1.95, "its C to the face's Ti": 2.53}, "its_most_stretched_bond": "Ru–C, by 78%", "bader_charge_of_the_bound_molecule_e": -0.66, "binding_energy_eV": {"rev-vdW-DF2": -0.9, "optB88-vdW": -1.15}, "vibrations": "calculated"}, "fastest_reaction_by_r²SCAN+rVV10_at_250_C": {"equation": "Ru(C₆H₆)(chd) → Ru(chd)* + C₆H₆*, and then C₆H₆ leaves to the gas", "doubts": ["Some of these results are doubtful; see the notes after them."], "sort": "scission of its Ru–C₆H₆ bond", "lengths_at_its_top_Å": {"Ru–C, parting": 2.79}, "reaction_energy_with_the_by_product_in_the_gas_eV": {"r²SCAN+rVV10": -0.97, "rev-vdW-DF2": -0.82, "optB88-vdW": -1.03, "spread": "0.21 eV (22%)"}, "desorption_barrier_of_the_by_product_eV": {"r²SCAN+rVV10": 0.9, "rev-vdW-DF2": 0.73, "optB88-vdW": 0.89, "spread": "0.17 eV (19%)"}, "vibrations": "calculated", "log10_prefactor_per_second_at_250_C": 13.7, "notes_on_the_results": {"doubts": ["Its path starts from a form in which a ring has slipped on its metal. The one way there that DFT traced has a saddle above the rest of its path, at about +0.16 eV in r²SCAN+rVV10. The bound molecule lies behind that too, so it counts in the rate from the gas, but not in the barrier from there. Another way might be lower.", "Its by-product was taken away and the rest relaxed. A short scan of any bond that held it met nothing harder than the reaction itself, but no saddle was searched for, so the rate is an upper limit."]}}, "notes_on_the_results": {"doubts": ["The bound molecule has a bond far longer than in the gas (Ru–C, by 78%), so it's only loosely called whole. Its binding, and the barriers that count from it, are those of a molecule that has already opened or partly come apart."]}}, "SiO₂": {"cell": "1.45 nm², 101 atoms before the gas, 1×1 k-points and 540 eV", "whole_molecule": {"held_by": "no bond or hydrogen bond, going by distances", "shortest_distances_Å": {"its C to the face's H": 2.11}, "bader_charge_of_the_bound_molecule_e": 0.08, "binding_energy_eV": {"r²SCAN+rVV10": -1.08, "rev-vdW-DF2": -0.96, "optB88-vdW": -1.28, "HSE06-D3(BJ)": -1.19, "ωB97M-V": -1.16, "spread": "0.32 eV (30%)"}, "vibrations": "calculated", "desorption": {"log10_prefactor_per_second_at_250_C": 17.9, "log10_rate_constant_per_second": {"r²SCAN+rVV10": [6.6, 8.8, 10.2], "rev-vdW-DF2": [8.0, 9.9, 11.2], "optB88-vdW": [4.2, 6.8, 8.6], "HSE06-D3(BJ)": [5.3, 7.7, 9.3], "ωB97M-V": [5.6, 8.0, 9.6], "spread": [3.8, 2.6]}}}, "fastest_reaction_by_r²SCAN+rVV10_at_250_C": {"equation": "O–H* + Ru(C₆H₆)(chd) → O–Ru(C₆H₆)(chd·H)*", "doubts": ["Its top is the highest structure on the lowest way through all that DFT's search calculated, and may be no true saddle.", "Some of these results are doubtful; see the notes after them."], "sort": "addition of the face's O–H to its chd ligand and its Ru", "lengths_at_its_top_Å": {"O–H, parting": 1.34, "H–C, forming": 1.45, "Ru–O, forming": 3.23}, "bader_charge_of_the_gas's_atoms_at_its_end_e": 0.79, "reaction_energy_eV": {"r²SCAN+rVV10": -1.37, "rev-vdW-DF2": -1.22, "optB88-vdW": -1.64, "HSE06-D3(BJ)": -1.33, "ωB97M-V": -1.46, "spread": "0.42 eV (31%)"}, "vibrations": "calculated", "log10_prefactor_per_second_at_250_C": 12.4, "notes_on_the_results": {"doubts": ["An approximate top stands in for its transition state, so its rate is rough. By r²SCAN+rVV10 at 250 °C its product mostly falls back, so its rate rests on the assumed further step, and would be higher if that is quicker."]}}, "other_reactions": [{"equation": "O–H* + Ru(C₆H₆)(chd) → O–Ru(chd)(C₆H₆·H)*", "doubts": ["Some of these results are doubtful; see the notes after them."], "r²SCAN+rVV10": {"reaction_energy_eV": -0.51}, "notes_on_the_results": {"doubts": ["At 250 °C its product mostly falls back.", "Another proposed path, which might be lower, came to nothing in DFT.", "A path with a saddle 0.33 eV lower was passed over, for its poorer product or its other stages.", "Its reaction energy is that of a lower form of the product, to which no way was calculated."]}}, {"equation": "Ru(C₆H₆)(chd) → Ru(C₆H₆)* + chd, with further changes of bonds", "doubts": ["Its rate, and any one energy for its whole equation, let the by-product leave as the product takes its settled form, which has more bonds to the face. No barrier to that was searched for, so the rate is an upper limit."], "r²SCAN+rVV10": {"reaction_energy_with_the_by_product_in_the_gas_eV": 1.05}, "notes_on_the_results": {"doubts": ["Bonds other than its own changed too, and the energies include that."]}}]}}, "inhibitor_on_the_clean_surfaces": {"TiN(100)": {"cell": "1.16 nm², 104 atoms before the gas, 3×3 k-points and 510 eV", "whole_molecule": {"held_by": "1 bond between its N and the face's Ti", "shortest_distances_Å": {"its N to the face's Ti": 2.37}, "bader_charge_of_the_bound_molecule_e": -0.05, "binding_energy_eV": {"r²SCAN+rVV10": -1.35, "rev-vdW-DF2": -1.16, "optB88-vdW": -1.31, "spread": "0.19 eV (14%)"}, "vibrations": "calculated", "desorption": {"log10_prefactor_per_second_at_250_C": 17.6, "log10_rate_constant_per_second": {"r²SCAN+rVV10": [2.8, 5.7, 7.6], "rev-vdW-DF2": [5.0, 7.5, 9.1], "optB88-vdW": [3.2, 6.0, 7.9], "spread": [2.2, 1.8, 1.5]}}}, "fastest_reaction_by_r²SCAN+rVV10_at_250_C": {"equation": "aniline → NHPh* + H*, by N–H scission, with the H going to the face's N", "doubts": ["Some of these results are doubtful; see the notes after them."], "sort": "scission of its N–H bond at the face's N", "lengths_at_its_top_Å": {"N–H, parting": 1.37, "H–N, forming": 1.25}, "bader_charge_of_the_gas's_atoms_at_its_end_e": -0.31, "reaction_energy_eV": {"r²SCAN+rVV10": -0.71, "rev-vdW-DF2": -0.42, "optB88-vdW": -0.57, "spread": "0.29 eV (41%)"}, "vibrations": "calculated and estimated", "log10_prefactor_per_second_at_250_C": 12.7, "notes_on_the_results": {"doubts": ["By r²SCAN+rVV10 at 250 °C its H could return within a second, so its rate holds only if that H is carried off."]}}, "other_reactions": [{"equation": "aniline → C₆H₆N* + H*, by C–H scission, on the face's metal atoms", "doubts": ["Some of these results are doubtful; see the notes after them."], "r²SCAN+rVV10": {"reaction_energy_eV": -0.55}, "notes_on_the_results": {"doubts": ["Its reaction energy is that of a lower form of the product, to which no way was calculated."]}}, {"equation": "aniline → C₆H₆N* + H*, by C–H scission, with the H going to the face's N", "r²SCAN+rVV10": {"reaction_energy_eV": -0.03}, "notes_on_the_results": {"doubts": ["At 250 °C its product mostly falls back."]}}]}, "SiO₂": {"cell": "1.45 nm², 101 atoms before the gas, 1×1 k-points and 540 eV", "whole_molecule": {"held_by": "1 hydrogen bond between its N and the face's H", "shortest_distances_Å": {"its N to the face's H": 1.73}, "bader_charge_of_the_bound_molecule_e": 0.11, "binding_energy_eV": {"r²SCAN+rVV10": -1.13, "rev-vdW-DF2": -1.03, "optB88-vdW": -1.3, "HSE06-D3(BJ)": -1.16, "ωB97M-V": -1.17, "spread": "0.27 eV (24%)"}, "vibrations": "calculated", "desorption": {"log10_prefactor_per_second_at_250_C": 17.4, "log10_rate_constant_per_second": {"r²SCAN+rVV10": [7.5, 9.0], "rev-vdW-DF2": [6.3, 8.5, 9.9], "optB88-vdW": [5.8, 7.7], "HSE06-D3(BJ)": [7.2, 8.8], "ωB97M-V": [7.1, 8.7]}}}, "fastest_reaction_by_r²SCAN+rVV10_at_250_C": {"equation": "OH* + aniline → NHPh* + H₂O", "doubts": ["Some of these results are doubtful; see the notes after them."], "sort": "condensation of its N–H with the face's O–H group", "lengths_at_its_top_Å": {"N–H, parting": 1.34, "O–H, parting": 1.34, "Si–N, forming": 1.85, "H–O, forming": 1.18}, "desorption_barrier_of_the_by_product_eV": {"r²SCAN+rVV10": 0.5, "rev-vdW-DF2": 0.38, "optB88-vdW": 0.46, "HSE06-D3(BJ)": 0.39, "ωB97M-V": 0.47, "spread": "0.12 eV (24%)"}, "vibrations": "calculated", "log10_prefactor_per_second_at_250_C": 11.8, "notes_on_the_results": {"doubts": ["An approximate top stands in for its transition state, so its rate is rough.", "Its top is a saddle that a separate search of ours found, and wasn't converged again here."]}}, "other_reactions": [{"equation": "aniline → NHPh* + H*, by N–H scission, opening one of the face's Si–O bonds", "r²SCAN+rVV10": {"reaction_energy_eV": -0.46}, "notes_on_the_results": {"doubts": ["At 250 °C its product mostly falls back."]}}]}}, "inhibitor_layers": {"TiN(100)": {"form": "a layer of C₆H₆N from aniline, held by N–Ti bonds (aniline → C₆H₆N* + ½ H₂)", "doubts": ["Some of these results are doubtful; see the notes after them."], "molecules_in_the_cell": 8, "height_Å": 6.5, "bonds_to_the_face": {"N–Ti": {"for_each_molecule": 1.0, "mean_Å": 1.97}}, "share_of_the_face_hidden_from_above": 0.92, "widest_opening_from_above_Å": 0.9, "widest_opening_with_one_missing_Å": 2.0, "energy_of_adding_the_first_eV": {"r²SCAN+rVV10": -1.27, "rev-vdW-DF2": -0.99, "optB88-vdW": -1.19, "spread": "0.28 eV (22%)"}, "loss_by_H₂": {"equation": "C₆H₆N* + H₂ → aniline + H*", "note": "In r²SCAN+rVV10 its top is crossed far faster than this, and the rate is set by the escape of what leaves.", "reaction_energy_with_the_by_product_adsorbed_eV": {"r²SCAN+rVV10": -0.02, "rev-vdW-DF2": 0.06, "optB88-vdW": 0.09, "spread": "0.11 eV"}, "reaction_energy_with_the_by_product_in_the_gas_eV": {"r²SCAN+rVV10": 1.66, "rev-vdW-DF2": 1.6, "optB88-vdW": 1.86, "spread": "0.26 eV (16%)"}, "vibrations": "calculated", "log10_rate_per_molecule_per_second": {"r²SCAN+rVV10": [-11.3, -7.4, -4.8], "rev-vdW-DF2": [-10.7, -6.9], "optB88-vdW": [-13.8, -9.4, -6.5]}}, "notes_on_the_results": {"doubts": ["The program warned of the cell with 4 molecules (density in vacuum).", "The program warned of the cell with 5 molecules (density in vacuum).", "The program warned of the cell with 6 molecules (density in vacuum).", "The program warned of the cell with 7 molecules (density in vacuum).", "The program warned of the cell with 8 molecules (density in vacuum).", "The program warned of the cell with 9 molecules (density in vacuum).", "The program warned of the layer with a hole (density in vacuum)."]}}, "SiO₂": {"form": "a layer of C₆H₆N from aniline, held by N–Si bonds, in place of some of the face's OH (aniline + OH* → C₆H₆N* + H₂O)", "molecules_in_the_cell": 5, "molecules_per_nm2": 3.4, "bonds_to_the_face": {"N–Si": {"mean_Å": 1.7}}, "hydrogen_bonds": {"the face's O–H to its N": {"for_each_molecule": 0.2, "mean_Å": 1.78}, "its N–H to the face's O": {"for_each_molecule": 0.2, "mean_Å": 2.17}}, "share_of_the_face_hidden_from_above": 0.81, "widest_opening_from_above_Å": 3.2, "widest_opening_with_one_missing_Å": 4.3, "energy_of_adding_the_first_eV": {"r²SCAN+rVV10": 0.11, "rev-vdW-DF2": 0.12, "optB88-vdW": -0.07, "HSE06-D3(BJ)": -0.05, "ωB97M-V": 0.0, "spread": "0.19 eV (173%)"}, "notes_on_the_results": {"doubts": ["By r²SCAN+rVV10 this form wouldn't be taken up in 100 s at 100 Pa and then stay for a second, between 100 and 300 °C, so the layer may not form.", "At 200 °C, with the inhibitor at 100 Pa and what it gives off at 0.1 Pa, this layer's free energy is about 0.4 eV a cell above that of a layer of 1 molecule, by r²SCAN+rVV10 and a lone molecule's thermal terms. So it would fill only with more of the inhibitor, or less of that gas."]}}}, "precursor_on_a_full_layer": {"TiN(100)": {"cell": "1.78 nm², with 264 atoms in the slab and its layer, 2×2 k-points and a cutoff of 510 eV", "whole_molecule": {"held_by": "no bond or hydrogen bond, going by distances", "shortest_distances_Å": {"its C to an inhibitor's H": 2.66}, "bader_charge_of_the_bound_molecule_e": 0.01, "binding_energy_eV": {"r²SCAN+rVV10": -0.58, "rev-vdW-DF2": -0.5, "optB88-vdW": -0.7, "spread": "0.20 eV (34%)"}, "vibrations": "estimated", "desorption": {"log10_rate_constant_per_second": {"r²SCAN+rVV10": [12.3, "at once", "at once"], "rev-vdW-DF2": ["at once", "at once", "at once"], "optB88-vdW": [10.9, 12.3, "at once"]}}}}, "SiO₂": "It wasn't calculated, since this layer isn't shown to stay at any of these temperatures, by any of the methods."}, "precursor_on_a_layer_with_one_molecule_missing": {"TiN(100)": {"cell": "1.78 nm², with 251 atoms in the slab and its layer, 2×2 k-points and a cutoff of 510 eV", "whole_molecule": {"held_by": "no bond or hydrogen bond, going by distances", "shortest_distances_Å": {"its H to an inhibitor's C": 2.6}, "height_of_its_Ru_above_the_undisturbed_layer's_highest_heavy_atom_Å": 2.1, "bader_charge_of_the_bound_molecule_e": -0.02, "binding_energy_eV": {"r²SCAN+rVV10": -0.68, "rev-vdW-DF2": -0.6, "optB88-vdW": -0.86, "spread": "0.26 eV (38%)"}, "vibrations": "estimated", "desorption": {"log10_prefactor_per_second_at_250_C": 17.9, "log10_rate_constant_per_second": {"r²SCAN+rVV10": [11.2, 12.5, "at once"], "rev-vdW-DF2": [12.1, "at once", "at once"], "optB88-vdW": [9.0, 10.7, 11.9], "spread": [null, null]}}}, "fastest_reaction_by_r²SCAN+rVV10_at_250_C": {"equation": "[C₆H₆N]* + Ru(C₆H₆)(chd) → [C₆H₆N]Ru(C₆H₆)* + chd, where the inhibitor's group is in square brackets", "doubts": ["Some of these results are doubtful; see the notes after them."], "sort": "an attack at a lone pair of the inhibitor's N", "lengths_at_its_top_Å": {"Ru–C, parting": 2.13, "Ru–N, forming": 2.21}, "reaction_energy_with_the_by_product_in_the_gas_eV": {"r²SCAN+rVV10": 1.15, "rev-vdW-DF2": 1.22, "optB88-vdW": 1.06, "spread": "0.16 eV (14%)"}, "vibrations": "estimated", "log10_prefactor_per_second_at_250_C": 11.4, "notes_on_the_results": {"doubts": ["Its saddle wasn't followed down to the reactants and the products.", "In the learned potential its products didn't keep the equation's bonds while they lay together on the surface, so only their energy apart is given.", "The single point of the reaction's top lies 0.15 eV below the run that made its structure, so the two are probably in different electronic states."]}}}, "SiO₂": "It wasn't calculated, since this layer isn't shown to stay at any of these temperatures, by any of the methods."}, "comparison": {"about": "These are calculated steps on ideal slabs, and no forecast of whether or where a film grows, even where the methods agree. A rule that we built on such steps called 22 of 50 published cases of selective deposition rightly (44%), where always saying “no selectivity” gets 25. What follows comes from the same states as the rates above. The precursor's uptake is how often an empty site gains it for at least a second. Where the bound molecule stays that long, every collision is assumed to count, less any that a calculated saddle before that state turns back. Otherwise it's the collisions times the chance of its likeliest reaction that leaves its central atom there. It has a range where a product can fall back or carry that atom off, or where the whole molecule, if it ignored its neighbours, would fill most sites but leaves within a second, as the further step that uses that state up takes a second or no time. Where r²SCAN+rVV10 has a by-product leave within that second, its calculated exit is the further step, and gives no range. By our own criterion the inhibitor stays where a lone molecule takes the layer's form within 100 s at 100 Pa, and then can't return to the gas within a second. A form that loses an H to a metal, or an acidic one to a bare metallic nitride's N or a metal's adsorbed O (whose hop to the metal is assumed), stays instead unless it's over 0.2 eV uphill in free energy, with that H adsorbed or gone as H₂ at 0.1 Pa, and always where we lack the H's energy. The layer is then taken to be complete, unless heat removes one of its molecules, or takes one over the top of a scission on a metal (other than a β hydrogen's), within a second, which may only thin it, and the precursor then has no rate. Nor has it where a form that wouldn't last crosses such a top, or loses one of two fragments other than H, sooner than it returns to the gas. Otherwise, where no form stays the surface is taken to be clean, though a few molecules may still break there, and where only another form does, whose layer wasn't calculated, the precursor has no rate. A layer is full by our own cut-off on what a further molecule gains, and a missing molecule's site is as it was before the inhibitor came. Further bonds, cross-links and reactions of a molecule's leftover ligands are left out, and only a few sorts of loss were searched. A form that has given off a by-product is assumed not to return, though on a hydroxylated oxide it might, by taking a neighbouring OH's proton.", "the_inhibitor's_fate": {"TiN(100)": {"note": "These leave out its decomposition, which has no calculated rate.", "r²SCAN+rVV10": ["stays unless it decomposes", "stays unless it decomposes", "stays unless it decomposes"], "rev-vdW-DF2": ["stays unless it decomposes", "stays unless it decomposes", "stays unless it decomposes"], "optB88-vdW": ["stays unless it decomposes", "stays unless it decomposes", "stays unless it decomposes"]}, "SiO₂": {"r²SCAN+rVV10": ["reacts too slowly to stay", "reacts too slowly to stay", "reacts too slowly to stay"], "rev-vdW-DF2": ["reacts too slowly to stay", "reacts too slowly to stay", "reacts too slowly to stay"], "optB88-vdW": ["reacts too slowly to stay", "reacts too slowly to stay", "reacts too slowly to stay"], "HSE06-D3(BJ)": ["reacts too slowly to stay", "reacts too slowly to stay", "reacts too slowly to stay"], "ωB97M-V": ["reacts too slowly to stay", "reacts too slowly to stay", "reacts too slowly to stay"]}}, "log10_of_the_precursor's_uptake_on_TiN(100)_over_that_on_SiO₂": {"without the inhibitor": {"r²SCAN+rVV10": ["-7.9 to -3.7", "-7.4 to -0.3", "-6.9 to 2.0"], "rev-vdW-DF2": ["-10.3 to -4.3", "-9.3 to -0.8", "-8.4 to 1.6"], "optB88-vdW": ["-6.9 to -5.8", "-6.6 to -2.0", "-6.3 to 0.6"], "spread": [3.4, 2.7, 2.1]}}, "at_250_C": {"the inhibitor": "By r²SCAN+rVV10, on TiN(100) the inhibitor stays unless it decomposes, and on SiO₂ it reacts too slowly to stay. On TiN(100) the layer's form lasts only if the H that it loses is carried off. On TiN(100) no rate is given for the layer's loss by heat. On SiO₂ the inhibitor would react in about 10^4.9 s, so a longer dose or a slightly lower barrier would leave some of it. On SiO₂ the inhibitor's own barrier is rough, as its top is no saddle.", "without the inhibitor": "By r²SCAN+rVV10, on TiN(100) the precursor is taken up by reacting (Ru(C₆H₆)(chd) → Ru(chd)* + C₆H₆*, and then C₆H₆ leaves to the gas), at about 10^-3 s⁻¹. On TiN(100) part of that reaction's way has no calculated top, so the rate may be too high. On TiN(100) that reaction may have an easier way than the one that is given, so the rate may be too low. On SiO₂ the precursor is taken up by reacting (O–H* + Ru(C₆H₆)(chd) → O–Ru(C₆H₆)(chd·H)*), at very roughly 10^-3 s⁻¹, or at very roughly 10^4 s⁻¹ if that product, which can fall back, is used up at once. On SiO₂ the top is approximate, so the rate is rough. On SiO₂ that reaction may have an easier way than the one that is given, so the rate may be too low. Its calculated uptake is left undecided between the two by r²SCAN+rVV10 and rev-vdW-DF2, but at least tenfold faster on SiO₂ by optB88-vdW."}}, "run_times": {"about": "Measured hours of all the calculations that this pair draws on, most of which other records share. A card is a GPU.", "programs": ["dft", "dft", "PET-MAD-S 1.6.0", "simple-dftd3 1.7"], "r²SCAN+rVV10": {"core_hours": 1981.98, "card_hours": 1.14}, "rev-vdW-DF2": {"core_hours": 159.9}, "optB88-vdW": {"core_hours": 164.06}, "HSE06-D3(BJ)": {"core_hours": 5.13, "card_hours": 0.19}, "ωB97M-V": {"core_hours": 16.4, "card_hours": 0.38}, "searches, and other runs": {"core_hours": 796.49, "card_hours": 0.33}}}